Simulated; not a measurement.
{"formula": "C9H4N2O4Pb", "space_group": "P2_1/c", "property": "Bader charges", "method": {"name": "r²SCAN+rVV10, with Bader's analysis of the density", "program": "our DFT code", "known_error": "In our tests on over 100 crystals, our DFT code's and VASP's mean charges of an element differed by 0.01 e in the median, and by about 0.3 e at most, in perchlorates, where our DFT code's match a calculation with all the electrons."}, "notes": ["Sites are numbered by element in the order of the structure's list, and are given only where an element's atoms differ by 0.05 e or more.", "A Bader charge is not an oxidation state: in a salt it's usually smaller, and in an alloy it also counts how the atoms share the space.", "Our own script averages the atoms' charges, and gives any maximum of the density on a bond between two like atoms of a non-metal or metalloid to those atoms.", "The values leave out spin–orbit coupling.", "The remaining notes are on the crystal's structure and ground state.", "The gap in r²SCAN+rVV10 is typically 20 to 30% too narrow, by our tests."], "values": {"mean_charges_e": {"Pb": 1.52, "C": 0.6, "O": -1.28, "N": -1.34, "H": 0.23}, "charges_of_unlike_sites_e": {"C1": 1.74, "C2": 0.0, "C3": -0.02, "C4": 0.44, "C5": -0.01, "C6": 1.72, "C7": 0.41, "C8": 1.08, "C9": 0.01, "H1": 0.08, "H2": 0.2, "H3": 0.08, "H4": 0.55}, "mean_basin_volumes_Å3": {"Pb": 21.9, "C": 8.1, "O": 15.4, "N": 13.7, "H": 4.9}}, "structure": {"cell": {"a": 13.052, "b": 9.532, "c": 6.658, "beta": 100.77}, "sites": [["Pb", "4e", 0.1232, 0.1303, 0.1776], ["C", "4e", 0.1018, 0.0239, 0.6944], ["C", "4e", 0.171, 0.7202, 0.2277], ["C", "4e", 0.1912, 0.5773, 0.2378], ["C", "4e", 0.2562, 0.6893, 0.761], ["C", "4e", 0.2944, 0.5246, 0.2864], ["C", "4e", 0.3135, 0.1289, 0.8272], ["C", "4e", 0.3586, 0.742, 0.8006], ["C", "4e", 0.3615, 0.512, 0.799], ["C", "4e", 0.3793, 0.6153, 0.3159], ["O", "4e", 0.0401, 0.0286, 0.8203], ["O", "4e", 0.0923, 0.1003, 0.538], ["O", "4e", 0.2421, 0.1972, 0.8946], ["O", "4e", 0.3974, 0.1819, 0.8017], ["N", "4e", 0.2611, 0.5446, 0.7625], ["N", "4e", 0.4232, 0.6265, 0.8249], ["H", "4e", 0.0918, 0.7605, 0.1937], ["H", "4e", 0.3903, 0.0952, 0.3075], ["H", "4e", 0.4581, 0.5758, 0.3592], ["H", "4e", 0.5014, 0.6305, 0.8153]], "relaxed_in": "r²SCAN+rVV10", "starting_structure": "a measured one from the Crystallography Open Database"}, "ground_state": {"method": "r²SCAN+rVV10", "program": "our DFT code", "energy_above_hull_meV_per_atom": 168, "magnetic_order": "none"}, "run_times": {"this_property": ["Our DFT code, r²SCAN+rVV10 single point with Bader charges (80 atoms, 48 k-points): 52 s on 16 vCPUs (AMD EPYC)."]}}